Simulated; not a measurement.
{"formula": "Ti2Rh3Zn", "space_group": "P4/mmm", "property": "optical response and colour of a metal", "method": {"name": "r²SCAN", "program": "dft", "known_error": "In our tests on 21 metals, its reflectance near 633 nm missed the measured one by 4 percentage points in the median, but by 19 to 28 in copper, TiN and AuAl₂, and in an earlier test by 38 in VN."}, "notes": ["The spectrum is that of independent particles, without local fields or spin–orbit coupling. The free electrons' damping isn't calculated, but taken as 0.1 eV. The transitions between bands are smeared by 0.1 eV, and their lifetimes, which would smooth peaks and dips, are left out.", "A reflectance is a flat surface's at normal incidence, and the colour is that of its mirror reflection in daylight. They and ε are means over polarisations. The film is free-standing and has that mean ε, and the sunlight is AM1.5G. The sphere is far smaller than the wavelength, and a value for a range is a mean over photon energy. The dip is the lowest clear local minimum from 390 to 750 nm, and its place is only rough.", "The lowest plasmon is taken as the first energy at which ε₁ rises through zero with an ε₂ under 2, or under 5 if that zero is sharp. The strongest peak of energy loss can lie far higher. Over 8 eV ε₁ often grazes zero, so the plasmon can be many eV wide, and another zero could have counted. Its energy hasn't been tested against measurement."], "values": {"unscreened_plasma_energy_of_free_electrons_eV": 3.4, "least_unscreened_plasma_energy_over_polarisations_eV": 1.59, "polarisation_of_plasmon_and_onset": "across c", "lowest_plasmon_eV": 12.08, "interband_onset_eV": null, "reflectance_percent": {"450 nm": 52, "550 nm": 47, "633 nm": 46, "650 nm": 46}, "permittivity_at_633_nm": {"ε1": 10, "ε2": 18}, "dip_in_reflectance": {"wavelength_nm": 620, "reflectance_percent": 46}, "interband_ε2": {"0.5 eV": 61, "0.75 eV": 33, "1 eV": 26, "1.25 eV": 25, "1.5 eV": 22, "2 eV": 17, "3 eV": 25, "5 eV": 12}, "colour_CIELAB": {"L*": 74, "a*": 1, "b*": -5, "C*": 5}, "sunlight_absorbed_by_an_opaque_piece_percent": 47, "daylight_through_a_10_nm_film_percent": 23, "width_of_hyperbolic_range_eV": 0.0, "absorption_of_a_small_sphere_in_water_um2_per_um3": {"400 to 700 nm": 8.3, "700 to 1350 nm": 5.3}, "mean_interband_ε2_from_800_to_2500_nm": 31}, "structure": {"cell": {"a": 3.11, "c": 8.852}, "sites": [["Ti", "2g", 0, 0, 0.1762], ["Rh", "1c", 0.5, 0.5, 0], ["Rh", "2h", 0.5, 0.5, 0.3308], ["Zn", "1b", 0, 0, 0.5]], "relaxed_in": "r²SCAN", "starting_structure": "a calculated one from the Alexandria database"}, "ground_state": {"method": "r²SCAN", "program": "dft", "energy_above_hull_meV_per_atom": 35, "magnetic_order": "none"}, "notes_on_the_results": {"notes": ["The free electrons' plasma energy is 3.40 eV (4.0 across c and 1.6 along c). The plasmon is given for light polarised across c, where the crystal conducts best. That polarisation's ε₁ first rises through zero at 1.11 eV, but with an ε₂ of 21 that is too damped to count as a plasmon. The lowest zero that is sharp, or has little loss, is the plasmon at 12.08 eV.", "Up to 8 eV, the mean ε₂ of the transitions between bands has a local peak of 26 at 3.4 eV. For light polarised across c, the ε₂ of the transitions between bands is already over 1 at 0.3 eV, the lowest energy that is looked at, so no onset is given. A clear window, in which it stays under 1 just above the plasmon, is looked for only where the plasmon lies under 5 eV.", "At 633 nm, depending on the polarisation, it reflects 45% across c and 50% along c, a contrast of 5 points.", "The absorption of a small sphere of it in water has no strong, clear peak between 0.5 and 5 eV, but rises to 40 μm² per μm³ by 5 eV. The sphere's plasmon needs ε₁ near −3.5 and a small ε₂.", "From 0.3 eV, the lowest energy that is looked at, to 1.10 eV, ε₁ is negative for one polarisation and positive for another, and that is the widest of several such stretches. But to count as hyperbolic it has to be larger in size than ε₂ in both, and no such range is 0.05 eV wide. Within that stretch it comes nearest at 0.34 eV, where ε is −79 + 110i across c and 33 + 45i along c."]}, "run_times": {"this_property": ["r²SCAN single point with independent-particle optics (6 atoms, 726 k-points, 363-point k-mesh for the optics, 98 bands, k·p interpolation between the k-points): 66 s on 4 vCPUs (AMD EPYC)."]}}